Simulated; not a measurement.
{"formula": "Rb3CeSc2Te6", "space_group": "C2/m", "property": "a calculation that gave no result", "of": {"calculation": "an absorption spectrum", "settings": {"gap": "HSE06", "wavelength": 589, "thickness": 500}}, "method": {"name": "an absorption spectrum, for the crystal as relaxed in r²SCAN+rVV10", "program": "dft"}, "notes": ["The remaining notes are on the crystal's structure and ground state.", "r²SCAN leaves the 4f electron of trivalent Ce at the Fermi level, which can make an insulator a metal. A partly filled 4f shell has several states in r²SCAN, and a calculation can end in one that is up to 0.1 eV per atom above the lowest.", "The ground state leaves out spin–orbit coupling, which may narrow its gap.", "Beside the open 4f shell of trivalent Ce, Eu or Yb, the gap in r²SCAN+rVV10 usually opens at the 4f levels, and was 4 to 8 times too narrow in our tests on five oxides.", "r²SCAN+rVV10 can choose the wrong magnetic order, or give one to a crystal that really has none."], "caution": "The crystal's structure or ground state is in some doubt; see the notes after the results.", "structure": {"cell": {"a": 7.672, "b": 13.287, "c": 8.787, "beta": 106.99}, "sites": [["Rb", "2a", 0, 0, 0], ["Rb", "4g", 0, 0.3401, 0], ["Ce", "2d", 0, 0.5, 0.5], ["Sc", "4h", 0, 0.1675, 0.5], ["Te", "4i", 0.2111, 0, 0.6944], ["Te", "8j", 0.2429, 0.3232, 0.6974]], "relaxed_in": "r²SCAN+rVV10", "starting_structure": "a calculated one from the Alexandria database"}, "ground_state": {"method": "r²SCAN+rVV10", "program": "dft", "energy_above_hull_meV_per_atom": 14, "magnetic_order": "ferromagnetic", "kind_of_order_is_decided_in_this_method": false}, "notes_on_the_results": {"notes": ["The electrons settled in another state when the spectrum was calculated.", "The remaining notes are on the crystal's structure and ground state.", "The magnetic order is undecided, since the lowest states are too close to rank with confidence. The spins lie 7.7 Å or more apart and hardly couple, so they would be paramagnetic at all but the lowest temperatures."]}, "run_times": {"this_calculation": ["r²SCAN+rVV10 single point with independent-particle optics (12 atoms, 96 k-points, 1 k-point for the optics, 43 empty bands, spin-polarised): 43 s on 16 vCPUs (AMD EPYC)."]}}